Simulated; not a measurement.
{"formula": "PdSb3", "space_group": "Im-3", "property": "Bader charges", "method": {"name": "r²SCAN+rVV10, with Bader's analysis of the density", "program": "our DFT code", "known_error": "In our tests on over 100 crystals, our DFT code's and VASP's mean charges of an element differed by 0.01 e in the median, and by about 0.3 e at most, in perchlorates, where our DFT code's match a calculation with all the electrons."}, "notes": ["A Bader charge is not an oxidation state: in a salt it's usually smaller, and in an alloy it also counts how the atoms share the space.", "Our own script averages the atoms' charges, and gives any maximum of the density on a bond between two like atoms of a non-metal or metalloid to those atoms.", "Electrons between the atoms, as in an electride, count as an atom's unless the density has a maximum there.", "The values leave out spin–orbit coupling."], "values": {"mean_charges_e": {"Pd": -0.51, "Sb": 0.17}, "mean_basin_volumes_Å3": {"Pd": 20.3, "Sb": 28.1}}, "structure": {"cell": {"a": 9.462}, "sites": [["Pd", "8c", 0.25, 0.25, 0.25], ["Sb", "24g", 0, 0.1537, 0.3452]], "relaxed_in": "r²SCAN+rVV10", "starting_structure": "a calculated one, made by putting other elements into a structure from the Materials Project or the Crystallography Open Database and relaxing it with the learned potential PET-OMat"}, "ground_state": {"method": "r²SCAN+rVV10", "program": "our DFT code", "energy_above_hull_meV_per_atom": 35, "magnetic_order": "none"}, "run_times": {"this_property": ["Our DFT code, r²SCAN+rVV10 single point with Bader charges (16 atoms, 6×6×6 k-mesh): 23 s on 16 vCPUs (Intel Xeon)."]}}